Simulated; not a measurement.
{"formula": "Y2RuRhGa", "space_group": "Imm2", "property": "Bader charges", "method": {"name": "r²SCAN, with Bader's analysis of the density", "program": "our DFT code", "known_error": "In our tests on over 100 crystals, our DFT code's and VASP's mean charges of an element differed by 0.01 e in the median, and by about 0.3 e at most, in perchlorates, where our DFT code's match a calculation with all the electrons."}, "notes": ["A Bader charge is not an oxidation state: in a salt it's usually smaller, and in an alloy it also counts how the atoms share the space.", "Our own script averages the atoms' charges, and gives any maximum of the density on a bond between two like atoms of a non-metal or metalloid to those atoms.", "Electrons between the atoms, as in an electride, count as an atom's unless the density has a maximum there."], "values": {"mean_charges_e": {"Y": 1.61, "Ru": -1.55, "Rh": -1.54, "Ga": -0.14}, "mean_basin_volumes_Å3": {"Y": 15.7, "Ru": 25.4, "Rh": 24.9, "Ga": 18.0}}, "structure": {"cell": {"a": 4.037, "b": 8.389, "c": 5.884}, "sites": [["Y", "4d", 0, 0.298, 0], ["Ru", "2a", 0, 0, 0.2624], ["Rh", "2a", 0, 0, 0.7395], ["Ga", "2b", 0, 0.5, 0.5082]], "relaxed_in": "r²SCAN", "starting_structure": "a calculated one from the Open Quantum Materials Database"}, "ground_state": {"method": "r²SCAN", "program": "our DFT code", "energy_above_hull_meV_per_atom": 1, "magnetic_order": "none"}, "run_times": {"this_property": ["Our DFT code, r²SCAN single point with Bader charges (5 atoms, 864 k-points): 30 s on 4 vCPUs (AMD EPYC)."]}}